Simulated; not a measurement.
{"formula": "Mg3Cd", "space_group": "P6_3/mmc", "property": "relaxed structure and ground state", "method": {"name": "PBEsol", "program": "dft", "in_general": "The crystal is relaxed with density functional theory in a plane-wave PAW code, using PBEsol, a GGA functional, with spin. DFT starts from a learned potential's guess (PET-MAD or PET-OMat) where that lies near the starting structure, and from the starting structure too where the guess goes far. A few collinear magnetic orders are tried wherever a moment survives, and the relaxation keeps the starting symmetry unless such an order lowers it. All this is at 0 K, for perfectly ordered crystals, without zero-point energy, spin–orbit coupling, a Hubbard U or long-range dispersion forces."}, "structure": {"cell": {"a": 6.274, "c": 4.962}, "sites": [["Mg", "6h", 0.8312, 0.6624, 0.25], ["Cd", "2c", "1/3", "2/3", 0.25]], "relaxed_in": "PBEsol", "starting_structure": "a calculated one from the Materials Project", "before_relaxation": {"space_group": "P6_3/mmc", "cell": {"a": 6.3, "c": 4.947}, "sites": [["Mg", "6h", 0.8325, 0.665, 0.25], ["Cd", "2c", "1/3", "2/3", 0.25]]}}, "values": {"volume_Å3_per_atom": 21.14, "density_g_per_cm3": 3.64, "formation_energy_eV_per_atom": -0.081, "band_gap_eV": 0.0, "magnetic_order": "none"}, "notes_on_the_results": {"notes": ["Relaxed Mg₃Cd: space group P6_3/mmc, 8 atoms in the primitive cell, 21.14 Å³ per atom, 3.64 g/cm³", "Neighbours: Mg has 4 Cd (2 at 3.06 and 2 at 3.14 Å) and 8 Mg (4 at 3.09, 2 at 3.10 and 2 at 3.18 Å) [anticuboctahedron]. Cd has 12 Mg (6 at 3.06 and 6 at 3.14 Å) [anticuboctahedron].", "Formation energy: −0.081 eV per atom, from hcp Mg (space group P6_3/mmc) and hcp Cd (space group P6_3/mmc).", "Magnetism: no moments survive from a start with parallel spins.", "Band gap (PBEsol): none, so it is a metal. The density of states at the Fermi level, averaged over about 0.1 eV, is 0.32 per eV per atom."]}, "run_times": {"this_calculation": ["PBEsol single point, 4 runs (8 atoms): from 4 s (80 k-points, spin-polarised) to 7 s (640 k-points) on 4 vCPUs (AMD EPYC), summing to 22 s.", "PBEsol relaxation (8 atoms, 288 k-points, 5 steps): 9 s on 4 vCPUs (AMD EPYC).", "PBEsol single point with band energies (8 atoms, 392 k-points, bands at 136 k-points): 10 s on 4 vCPUs (AMD EPYC).", "Together these used 2.7 vCPU-minutes."]}}